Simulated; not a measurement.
{"reaction": "YCp3(NHMe2) → YCp3 + HNMe2", "what": "Loss of NHMe2 from tris(cyclopentadienyl)(dimethylamine)yttrium as a neutral molecule, in the gas", "ligands": {"Cp": "cyclopentadienyl", "NHMe2": "dimethylamine"}, "about": "Each species is calculated as one uncharged molecule in vacuum, in its lowest form found, whatever its form in a real solid, liquid or vapour. Molecules are chosen to fill series, and some have never been made.", "series": ["Loss of L from YCp3L as a neutral molecule, in the gas"], "method": {"program": "The DFT code, in Gaussian basis sets, with all electrons and scalar relativity (X2C).", "structures": "Shapes, conformers and spins were searched with the learned potential OrbMol-v2. The lowest few of each spin were then relaxed in PBE0-D3(BJ), which also gave the harmonic vibrations. That used x2c-TZVPPall on C and H, and the energies' basis on other atoms.", "energies": "Single points on those structures, each with a search for lower electronic states, in x2c-TZVPPall (quadruple zeta from K on) with added diffuse functions, and with no counterpoise correction. Open shells are unrestricted, and so is a singlet where that lowers it. Each species has the spin that is lowest in ωB97M-V, which is the main method. ωB97M(2) is a double hybrid.", "CCSD(T)": "On restricted Hartree–Fock orbitals, in x2c-TZVPPall, plus MP2's change on going to x2c-QZVPPall with added diffuse functions. Hf to Hg instead have cc-pwCVTZ-PP and cc-pwCVQZ-PP, with core potentials. The valence is correlated, with any shells just under it, and the rest is frozen. It isn't extrapolated to a complete basis.", "thermal_terms": "An ideal gas at 1 bar, of rigid rotors with PBE0-D3(BJ)'s unscaled harmonic vibrations. The entropy of modes under about 100 cm⁻¹ is damped by Grimme's formula. Only one conformer counts, so entropies and free energies of floppy molecules are rough. All the methods share these terms, and the spin–orbit shift.", "charges_and_bond_orders": "Intrinsic charges and spin populations come from the DFT code's own form of intrinsic atomic orbitals, and bond orders are Wiberg–Mayer indices in similar orbitals.", "spin_orbit_coupling": "Its shift is that of self-consistent two-component PBE0, in a triple-zeta basis with spin–orbit core potentials on heavy atoms. A light degenerate radical has its first-order lowering instead, and a free F, Cl or Br atom has its hydride's shift plus that lowering (an atom's from the DFT code's built-in PBE atom)."}, "check_against_measurements": "This reaction counts as unchecked, as the check had too few cases like it. On 25 measured binding enthalpies of neutral ligands (mostly CO on transition metals, and amines and ethers on group 13), ωB97M-V is off by a mean of 13 kJ/mol (12%), and misses the marks that were set beforehand.", "check_of_the_search": "Of 139 random reactions that were searched again, with 2.5 times the effort and other random starts, 0 of 263 species and 2 of 32 saddles came out over 4 kJ/mol lower. The largest fall in a barrier was 41 kJ/mol (13%). The reaction enthalpies moved by a mean of 0.1 kJ/mol (0.04%). That leaves out 1 whose repeat hadn't ended.", "products_less_reactants": {"enthalpy_at_298_K_kJ_per_mol": {"ωB97M-V": 79.0, "PBE0-D3(BJ)": 69.9, "r²SCAN-D4": 73.3, "ωB97M(2)": 77.9, "CCSD(T)": 80.5}, "agreement": "The 5 values agree on its sign. They span 11 kJ/mol, or 13% of ωB97M-V's.", "its_parts_kJ_per_mol": {"ωB97M-V electronic energy": 87.8, "spin–orbit shift": 0.0, "PBE0-D3(BJ) zero-point energy": -9.2, "heating to 298 K": 0.4}, "PBE0-D3(BJ)_entropy_at_298_K_J_per_mol_K": 167, "ωB97M-V_Gibbs_energy_at_1_bar_kJ_per_mol": {"298 K": 29, "500 K": -5, "700 K": -37}, "D3(BJ)_dispersion's_part_of_PBE0's_value_kJ_per_mol": 30.3}, "the_broken_bond_in_PBE0-D3(BJ)": {"ligand": "NHMe2", "distances_Å": {"Y–N": 2.594}, "bond_order": 0.32, "relaxed_force_constant_N_per_m": 53, "ligand's_intrinsic_charge_e": 0.17, "ligand's_Bader_charge_e": 0.04, "electronic_energy_to_part_the_unrelaxed_fragments_kJ_per_mol": 105, "their_relaxation_afterwards_kJ_per_mol": {"the rest": -23, "the ligand": -3}}, "ceilings_on_the_rate": {"method": "A rough ceiling, as no path was searched: the equilibrium constant, times the rate at which the two products would rejoin if every collision of hard spheres 5 Å across did so, and at most kT/h. A barrier to rejoining, a change of spin or the need to line up makes the real rate lower, perhaps by powers of ten. It's the forward rate alone, in the high-pressure limit, so a small molecule at a reactor's pressure can be far slower, and a surface far faster. The rates aren't checked against measurements, and an error of 10 kJ/mol changes one 8-fold at 300 °C. The methods share their entropies, whose error can be tenfold too, and isn't in the spread.", "200 °C": {"log10_of_the_rate_per_s": {"ωB97M-V": 9.8, "PBE0-D3(BJ)": 10.8, "r²SCAN-D4": 10.4, "ωB97M(2)": 9.9, "CCSD(T)": 9.6}, "spread_across_methods_in_powers_of_ten": 1.2, "in_ωB97M-V": {"set_by": "the products' parting", "ΔH_kJ_per_mol": 77, "log10_of_the_prefactor_of_exp(−ΔH/RT)_per_s": 18.3}}, "300 °C": {"log10_of_the_rate_per_s": {"ωB97M-V": 11.3, "PBE0-D3(BJ)": 12.1, "r²SCAN-D4": 11.8, "ωB97M(2)": 11.4, "CCSD(T)": 11.1}, "spread_across_methods_in_powers_of_ten": 1.0, "in_ωB97M-V": {"set_by": "the products' parting", "ΔH_kJ_per_mol": 75, "log10_of_the_prefactor_of_exp(−ΔH/RT)_per_s": 18.1}}, "400 °C": {"log10_of_the_rate_per_s": {"ωB97M-V": 12.3, "PBE0-D3(BJ)": 13.0, "r²SCAN-D4": 12.7, "ωB97M(2)": 12.3, "CCSD(T)": 12.1}, "spread_across_methods_in_powers_of_ten": 0.8, "in_ωB97M-V": {"set_by": "the products' parting", "ΔH_kJ_per_mol": 74, "log10_of_the_prefactor_of_exp(−ΔH/RT)_per_s": 18.0}}}, "species": [{"species": "YCp3(NHMe2)", "name": "tris(cyclopentadienyl)(dimethylamine)yttrium", "formula": "C17H22NY", "spin": "singlet", "starts_relaxed": {"by the learned potential": 48, "by DFT, until clearly higher": 1}, "in_PBE0-D3(BJ)": {"bonds_to_the_centre": [{"ligand": "Cp", "count": 1, "binds": "by 5 of its 5 possible donor atoms", "distances_Å": {"Y–C": [2.675, 2.69, 2.714, 2.727, 2.736]}, "sum_of_those_bonds'_orders": 0.96, "ligand's_intrinsic_charge_e": -0.45}, {"ligand": "Cp", "count": 1, "binds": "by 5 of its 5 possible donor atoms", "distances_Å": {"Y–C": [2.685, 2.695, 2.74, 2.743, 2.768]}, "sum_of_those_bonds'_orders": 0.93, "ligand's_intrinsic_charge_e": -0.46}, {"ligand": "Cp", "count": 1, "binds": "by 5 of its 5 possible donor atoms", "distances_Å": {"Y–C": [2.695, 2.703, 2.708, 2.722, 2.752]}, "sum_of_those_bonds'_orders": 0.94, "ligand's_intrinsic_charge_e": -0.45}, {"ligand": "NHMe2", "count": 1, "distances_Å": {"Y–N": 2.594}, "bond_order": 0.32, "relaxed_force_constant_N_per_m": 53, "ligand's_intrinsic_charge_e": 0.17}], "angles_degrees": {"Cp–Y–Cp": [116, 118, 119], "Cp–Y–N": [97, 99, 101]}, "centre's_charge_e": {"intrinsic": 1.19, "Bader": 1.96}, "dipole_moment_D": 3.98, "highest_filled_level_eV": -5.34, "orbital_gap_eV": 4.87, "zero_point_energy_kJ_per_mol": 913.3, "entropy_at_298_K_J_per_mol_K": 589, "strongest_harmonic_infrared_bands_[cm⁻¹,km/mol]": [[780, 189], [788, 122], [796, 355], [924, 100], [3025, 132]], "atoms_Å": "Y 0.000 0.000 0.000; C 1.751 2.040 -0.374; C 2.452 1.053 0.335; C 2.625 -0.059 -0.515; C 2.060 0.263 -1.767; C 1.511 1.547 -1.676; H 1.475 3.014 0.001; H 2.802 1.131 1.352; H 3.138 -0.976 -0.264; H 2.041 -0.370 -2.640; H 1.033 2.083 -2.483; C -1.791 -0.037 2.078; C -0.633 -0.695 2.526; C 0.396 0.260 2.643; C -0.129 1.515 2.279; C -1.478 1.328 1.927; H -2.756 -0.488 1.902; H -0.546 -1.747 2.751; H 1.399 0.065 2.990; H 0.407 2.451 2.277; H -2.177 2.106 1.655; C -0.071 -2.706 -0.080; C -1.431 -2.351 -0.001; C -1.778 -1.687 -1.184; C -0.636 -1.662 -2.024; C 0.406 -2.309 -1.346; H 0.494 -3.236 0.672; H -2.085 -2.536 0.835; H -2.765 -1.321 -1.428; H -0.580 -1.250 -3.021; H 1.405 -2.469 -1.718; C -1.425 3.023 -0.963; N -1.663 1.596 -1.188; C -1.982 1.373 -2.598; H -1.164 3.206 0.076; H -2.301 3.625 -1.229; H -0.590 3.345 -1.582; H -2.473 1.329 -0.638; H -2.323 0.354 -2.754; H -1.084 1.527 -3.197; H -2.755 2.066 -2.951"}}, {"species": "YCp3", "name": "tris(cyclopentadienyl)yttrium", "formula": "C15H15Y", "spin": "singlet", "starts_relaxed": {"by the learned potential": 32, "by DFT, until clearly higher": 1}, "in_PBE0-D3(BJ)": {"bonds_to_the_centre": [{"ligand": "Cp", "count": 3, "binds": "by 5 of its 5 possible donor atoms", "distances_Å": {"Y–C": [2.656, 2.656, 2.673, 2.674, 2.71]}, "sum_of_those_bonds'_orders": 0.99, "ligand's_intrinsic_charge_e": -0.42}], "angles_degrees": {"Cp–Y–Cp": [120]}, "centre's_charge_e": {"intrinsic": 1.26, "Bader": 1.95}, "dipole_moment_D": 0.0, "highest_filled_level_eV": -5.59, "orbital_gap_eV": 4.24, "zero_point_energy_kJ_per_mol": 661.1, "entropy_at_298_K_J_per_mol_K": 484, "strongest_harmonic_infrared_bands_[cm⁻¹,km/mol]": [[229, 22], [281, 79], [793, 476], [804, 174], [1041, 89]], "atoms_Å": "Y 0.000 0.000 0.000; C 0.052 1.535 2.188; C -0.805 2.228 1.315; C -0.048 2.664 0.214; C 1.295 2.279 0.428; C 1.357 1.582 1.646; H -0.228 1.089 3.132; H -1.864 2.375 1.453; H -0.419 3.237 -0.625; H 2.125 2.491 -0.228; H 2.243 1.162 2.096; C -2.144 -0.526 -1.505; C -2.591 0.342 -0.482; C -2.529 -0.355 0.735; C -2.044 -1.657 0.468; C -1.835 -1.766 -0.918; H -2.096 -0.293 -2.560; H -2.926 1.358 -0.619; H -2.809 0.028 1.704; H -1.906 -2.444 1.195; H -1.474 -2.639 -1.436; C 1.263 -2.271 -0.556; C 2.141 -1.571 0.303; C 2.639 -0.459 -0.398; C 2.040 -0.441 -1.670; C 1.200 -1.574 -1.773; H 0.740 -3.185 -0.316; H 2.419 -1.867 1.305; H 3.338 0.268 -0.017; H 2.227 0.284 -2.449; H 0.621 -1.854 -2.639"}}, {"species": "HNMe2", "name": "dimethylamine", "formula": "C2H7N", "smiles": "CNC", "spin": "singlet"}], "run_times": ["search over shapes, conformers and spins, with the learned potential OrbMol-v2, 3 runs (10 to 41 atoms): 16 to 672 s each on 4 vCPUs (AMD EPYC).", "PBE0-D3(BJ) relaxations and vibrations, in the DFT code, 2 runs (31 to 41 atoms): 228 to 776 s each on 16 vCPUs (AMD EPYC).", "single points in four functionals, with PBE0's charges and bond orders, in the DFT code, 2 runs (31 to 41 atoms): 197 to 481 s each on 16 vCPUs (AMD EPYC).", "PBE0-D3(BJ) relaxations and vibrations, in the DFT code (10 atoms): 17 s on 4 vCPUs (AMD EPYC).", "single points in four functionals, with PBE0's charges and bond orders, in the DFT code (10 atoms): 28 s on 4 vCPUs (AMD EPYC).", "PBE0 single points without and with spin–orbit coupling, in the DFT code, 2 runs (31 to 41 atoms): 23 to 56 s each on 16 vCPUs (AMD EPYC).", "CCSD(T) in a triple-zeta basis, and MP2 in a quadruple-zeta one, in the DFT code, 2 runs (31 to 41 atoms): 110 to 248 s each on one H200.", "PBE0 single points without and with spin–orbit coupling, in the DFT code (10 atoms): 4 s on 4 vCPUs (AMD EPYC).", "CCSD(T) in a triple-zeta basis, and MP2 in a quadruple-zeta one, in the DFT code (10 atoms): 11 s on 8 vCPUs (AMD EPYC).", "PBE0-D3(BJ) single points of the two unrelaxed fragments, in the DFT code (31 atoms): 33 s on 16 vCPUs (AMD EPYC)."]}